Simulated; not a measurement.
{"formula": "C22H18CuLu2N2O18", "space_group": "P-1", "property": "electric field gradients and quadrupole couplings", "method": {"name": "r²SCAN+rVV10", "program": "dft", "known_error": "In our tests on 74 crystals, none a known magnet or with a U, 83 quadrupole couplings lay typically 10% from the measured ones, but small ones can be far off, and in four salts with nearly degenerate d orbitals Fe's Mössbauer splittings were mostly 1.6 to 3 times too large."}, "notes": ["The gradients are for atoms at rest. Vzz is the tensor's principal value of largest size. A coupling is the size of eQVzz/h, for the isotope's tabulated quadrupole moment Q (Stone, IAEA, INDC(NDS)-0833, 2021). A site's number counts its element's sites in the structure's order.", "Spin–orbit coupling is left out, which can move the gradients at and beside Lu. In our tests it moved some heavy elements' by next to nothing, and Bi's in Bi₂Se₃ by over half.", "The gradients are those of the magnetic state, whose order, uneven filling of the orbitals or slight distortion can give a site a gradient or an asymmetry that the structure's symmetry forbids. Where it makes a site's atoms differ, the largest is given. An NQR line leaves out the hyperfine field of that order, which would split it.", "Our tests had no ²H, and no ¹⁴N in a molecule. Where water or a CH₃, NH₃ or NH₄ group turns, a measured coupling is an average, and can be far smaller.", "The remaining notes are on the crystal's structure and ground state.", "r²SCAN binds monovalent Cu in oxides too weakly against divalent Cu and the metal, by about 0.1 eV for each Cu atom in our test against measurement. So it makes Cu₂O unstable against CuO and Cu, though the real one is stable.", "Without a U, the gap in r²SCAN+rVV10 of a compound with moments on an open d shell can be several times too narrow.", "r²SCAN+rVV10 can choose the wrong magnetic order, or give one to a crystal that really has none."], "caution": "Some of these results are doubtful; see the notes after them.", "structure": {"cell": {"a": 6.441, "b": 7.844, "c": 12.94, "alpha": 102.75, "beta": 91.58, "gamma": 101.37}, "sites": [["N", "2i", 0.2158, 0.8909, 0.0504], ["H", "2i", 0.0033, 0.9457, 0.3653], ["H", "2i", 0.0799, 0.6302, 0.9804], ["H", "2i", 0.1083, 0.2247, 0.2963], ["H", "2i", 0.1444, 0.8242, 0.2715], ["H", "2i", 0.1585, 0.2982, 0.4211], ["H", "2i", 0.2175, 0.8918, 0.5152], ["H", "2i", 0.3802, 0.9946, 0.4275], ["H", "2i", 0.3271, 0.2722, 0.8338], ["H", "2i", 0.3647, 0.5113, 0.0613], ["Lu", "2i", 0.4283, 0.5751, 0.6475], ["Cu", "1a", 0, 0, 0], ["C", "2i", 0.0869, 0.8349, 0.3505], ["C", "2i", 0.0734, 0.3322, 0.6487], ["C", "2i", 0.2124, 0.7166, 0.0319], ["C", "2i", 0.2707, 0.873, 0.4351], ["C", "2i", 0.2702, 0.9173, 0.7745], ["C", "2i", 0.3518, 0.1997, 0.1193], ["C", "2i", 0.3733, 0.6535, 0.0746], ["C", "2i", 0.3743, 0.0107, 0.1123], ["C", "2i", 0.3884, 0.7226, 0.4151], ["C", "2i", 0.4559, 0.0422, 0.8437], ["C", "2i", 0.4574, 0.2252, 0.8653], ["O", "2i", 0.0893, 0.9222, 0.8045], ["O", "2i", 0.1367, 0.3626, 0.5603], ["O", "2i", 0.153, 0.4391, 0.7342], ["O", "2i", 0.2038, 0.2206, 0.0598], ["O", "2i", 0.2215, 0.2863, 0.3525], ["O", "2i", 0.3087, 0.8243, 0.6864], ["O", "2i", 0.4491, 0.671, 0.3244], ["O", "2i", 0.4235, 0.6424, 0.4875], ["O", "2i", 0.4779, 0.3269, 0.1787]], "relaxed_in": "r²SCAN+rVV10", "starting_structure": "a measured one from the Crystallography Open Database"}, "values": {"sites": {"N": {"Vzz_1e21_V_per_m2": -5.81, "asymmetry": 0.09, "isotope": "14N", "quadrupole_coupling_size_MHz": 2.87, "highest_NQR_line_MHz": 2.22}, "H1": {"Vzz_1e21_V_per_m2": 2.75, "asymmetry": 0.03, "isotope": "2H", "quadrupole_coupling_size_MHz": 0.19, "highest_NQR_line_MHz": 0.144}, "H2": {"Vzz_1e21_V_per_m2": 2.79, "asymmetry": 0.07, "isotope": "2H", "quadrupole_coupling_size_MHz": 0.193, "highest_NQR_line_MHz": 0.148}, "H3": {"Vzz_1e21_V_per_m2": 3.22, "asymmetry": 0.16, "isotope": "2H", "quadrupole_coupling_size_MHz": 0.222, "highest_NQR_line_MHz": 0.175}, "H4": {"Vzz_1e21_V_per_m2": 2.79, "asymmetry": 0.04, "isotope": "2H", "quadrupole_coupling_size_MHz": 0.193, "highest_NQR_line_MHz": 0.146}, "H5": {"Vzz_1e21_V_per_m2": 3.42, "asymmetry": 0.14, "isotope": "2H", "quadrupole_coupling_size_MHz": 0.237, "highest_NQR_line_MHz": 0.186}, "H6": {"Vzz_1e21_V_per_m2": 2.74, "asymmetry": 0.03, "isotope": "2H", "quadrupole_coupling_size_MHz": 0.19, "highest_NQR_line_MHz": 0.144}, "H7": {"Vzz_1e21_V_per_m2": 2.71, "asymmetry": 0.02, "isotope": "2H", "quadrupole_coupling_size_MHz": 0.187, "highest_NQR_line_MHz": 0.141}, "H8": {"Vzz_1e21_V_per_m2": 2.73, "asymmetry": 0.05, "isotope": "2H", "quadrupole_coupling_size_MHz": 0.188, "highest_NQR_line_MHz": 0.144}, "H9": {"Vzz_1e21_V_per_m2": 2.81, "asymmetry": 0.05, "isotope": "2H", "quadrupole_coupling_size_MHz": 0.194, "highest_NQR_line_MHz": 0.148}, "Lu": {"Vzz_1e21_V_per_m2": 5.83, "asymmetry": 0.48, "isotope": "175Lu", "quadrupole_coupling_size_MHz": 492, "highest_NQR_line_MHz": 103}, "Cu": {"Vzz_1e21_V_per_m2": -8.51, "asymmetry": 0.54, "Vzz_axis": "at 88° to its shortest bond (to O)", "isotope": "63Cu", "quadrupole_coupling_size_MHz": 45.3, "highest_NQR_line_MHz": 23.7}, "C1": {"Vzz_1e21_V_per_m2": -0.92, "asymmetry": 0.89}, "C2": {"Vzz_1e21_V_per_m2": 4.2, "asymmetry": 0.46}, "C3": {"Vzz_1e21_V_per_m2": 3.15, "asymmetry": 0.91}, "C4": {"Vzz_1e21_V_per_m2": -1.05, "asymmetry": 0.79}, "C5": {"Vzz_1e21_V_per_m2": 3.66, "asymmetry": 0.23}, "C6": {"Vzz_1e21_V_per_m2": 3.53, "asymmetry": 0.26}, "C7": {"Vzz_1e21_V_per_m2": 3.55, "asymmetry": 0.18}, "C8": {"Vzz_1e21_V_per_m2": -1.9, "asymmetry": 0.94}, "C9": {"Vzz_1e21_V_per_m2": 4.2, "asymmetry": 0.55}, "C10": {"Vzz_1e21_V_per_m2": 2.71, "asymmetry": 0.26}, "C11": {"Vzz_1e21_V_per_m2": 4.25, "asymmetry": 0.2}, "O1": {"Vzz_1e21_V_per_m2": -12.3, "asymmetry": 0.37, "isotope": "17O", "quadrupole_coupling_size_MHz": 7.6, "highest_NQR_line_MHz": 2.22}, "O2": {"Vzz_1e21_V_per_m2": -10.3, "asymmetry": 0.91, "isotope": "17O", "quadrupole_coupling_size_MHz": 6.39, "highest_NQR_line_MHz": 1.72}, "O3": {"Vzz_1e21_V_per_m2": -11.6, "asymmetry": 0.48, "isotope": "17O", "quadrupole_coupling_size_MHz": 7.16, "highest_NQR_line_MHz": 2.06}, "O4": {"Vzz_1e21_V_per_m2": -9.69, "asymmetry": 0.98, "isotope": "17O", "quadrupole_coupling_size_MHz": 6.0, "highest_NQR_line_MHz": 1.59}, "O5": {"Vzz_1e21_V_per_m2": -13.8, "asymmetry": 0.69, "isotope": "17O", "quadrupole_coupling_size_MHz": 8.56, "highest_NQR_line_MHz": 2.38}, "O6": {"Vzz_1e21_V_per_m2": -11.9, "asymmetry": 0.81, "isotope": "17O", "quadrupole_coupling_size_MHz": 7.39, "highest_NQR_line_MHz": 2.02}, "O7": {"Vzz_1e21_V_per_m2": -11.9, "asymmetry": 0.45, "isotope": "17O", "quadrupole_coupling_size_MHz": 7.35, "highest_NQR_line_MHz": 2.13}, "O8": {"Vzz_1e21_V_per_m2": -11.0, "asymmetry": 0.96, "isotope": "17O", "quadrupole_coupling_size_MHz": 6.83, "highest_NQR_line_MHz": 1.82}, "O9": {"Vzz_1e21_V_per_m2": -13.6, "asymmetry": 0.52, "isotope": "17O", "quadrupole_coupling_size_MHz": 8.41, "highest_NQR_line_MHz": 2.41}}}, "ground_state": {"method": "r²SCAN+rVV10", "program": "dft", "energy_above_hull_meV_per_atom": 154, "magnetic_order": "ferromagnetic", "kind_of_order_is_decided_in_this_method": false}, "notes_on_the_results": {"notes": ["By Löwdin's projections, Cu's d orbitals hold 9.29 electrons, and dxy + dx²−y² − (dxz + dyz)/2 − dz² is −0.58, with z along the axis of Vzz. These counts move charge from anions to cations, so they compare only between sites with like neighbours, and to about 0.03 electron. A positive imbalance makes Vzz more positive, but uneven p orbitals, which aren't counted, often outweigh it.", "Where the asymmetry is near 1, Vzz's sign and axis say little.", "The remaining notes are on the crystal's structure and ground state.", "The magnetic order is undecided, since the lowest states are too close to rank with confidence.", "The gap depends on the order: in r²SCAN+rVV10 and on the same k-points, another state, with opposed spins and no net moment, has a gap that is 0.06 eV wider."]}, "run_times": {"this_property": ["r²SCAN+rVV10 single point with electric field gradients (63 atoms, 72 k-points, spin-polarised): 2.1 min on 16 vCPUs (AMD EPYC).", "r²SCAN+rVV10 single point (63 atoms, 72 k-points, spin-polarised): 2.5 min on 16 vCPUs (AMD EPYC).", "Together these used 73 vCPU-minutes."]}}